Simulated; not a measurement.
{"material": "amorphous In₀.₆Si₀.₄O₁.₇ on GaN", "family": "amorphous insulators on GaN and silicon carbide", "design": {"channel": "GaN", "host": "In", "guest": "Si", "share": 0.4, "nitrogen": 0}, "what": "one periodic stack of amorphous In₀.₆Si₀.₄O₁.₇ and GaN(0001), with two interfaces", "formula": "Ga120In28H18N120O89Si19", "method": "Quenched from the melt with the learned potential PET-MAD, and partly relaxed in r²SCAN with the channel's inner planes held. The barriers use this stack's line-up, HSE06 edges for the channel, and dielectric-dependent PBE0 edges for the vibrating glass. The channel is two mirrored halves, whose backs are capped with hydrogen and face each other across a gap.", "check_against_measurements": {"summary": "Barriers for holes were compared with 18 photoemission values from three groups, mostly of simple oxides on GaN. A change of insulator within one group's values was 0.63 eV off, against 1.03 eV for predicting no change, but among the metal oxides alone it was hardly better than predicting no change. Barriers for electrons failed the same check (1.6 eV off, no better than no change), and oxynitrides, the interface's own dipole and the other properties are unchecked.", "properties": {"barrier for holes": {"bar": "missed, with an error in a change of 0.63 eV, where 0.5 was allowed and predicting no change gives 1.03", "least_change_taken_as_resolved": "0.65 eV"}}, "failed": {"barrier for electrons": "an error in a change of 1.63 eV, against a bar of 0.50 and 1.60 for predicting no change"}}, "known_limit": "Against 12 measured cases on GaN and SiC, ten of this method's conduction edges were within about 0.8 eV, as often high as low. MgO's was about 3 eV too low, and that of an oxide of Al and Ti 1.5 eV too high. So a change in the barrier for electrons between insulators was no better than predicting none.", "caveats": ["By our own rule, a cell is partly crystallised if its cations' strongest Bragg peak is over half a perfect crystal's. Glassy ones have 0.15 to 0.4 of it, and some lie between.", "The hybrid's gaps of these glasses can miss those of real films by about 2 eV either way. Silica's is 9.9 eV against a measured 8.9 (Afanas'ev and Stesmans, 2000), and MgO's barriers on GaN are 2.3 eV for holes and 0.1 for electrons, against a measured 1.2 and 2.8 (Supardan and colleagues, 2019)."], "quench_ps": 13.8, "partly_crystallised": false, "strongest_bragg_peak_of_the_cations": 0.216, "barriers_ev": {"electrons": 0.223, "holes": 1.203}, "r2scan_gap_at_one_k_point_ev": 2.09, "largest_force_left_ev_angstrom": 0.117, "structure_from_learned_potential": {"lattice_angstrom": [[9.567, 5.524, 0.0], [-9.567, 5.524, 0.0], [0.0, 0.0, 48.167]], "sites_fractional": [["Ga", 0.004, 0.5034, 0.5864], ["Ga", 0.1731, 0.8385, 0.584], ["Ga", 0.0006, 0.9998, 0.5841], ["Ga", 0.167, 0.3293, 0.5833], ["Ga", 0.3345, 0.6659, 0.5825], ["Ga", 0.3344, 0.1698, 0.5788], ["Ga", 0.5009, 0.5045, 0.5829], ["Ga", 0.67, 0.8368, 0.5834], ["Ga", 0.5016, 0.003, 0.5816], ["Ga", 0.6688, 0.3356, 0.5823], ["Ga", 0.8348, 0.6678, 0.5814], ["Ga", 0.8385, 0.1708, 0.5801], ["N", 0.1685, 0.6694, 0.5706], ["N", 0.3368, 0.0022, 0.5678], ["N", 0.1636, 0.1622, 0.5682], ["N", 0.3329, 0.4975, 0.5691], ["N", 0.5031, 0.836, 0.57], ["N", 0.5039, 0.3399, 0.569], ["N", 0.6673, 0.6686, 0.569], ["N", 0.836, 0.001, 0.5688], ["N", 0.668, 0.1688, 0.5688], ["N", 0.838, 0.5022, 0.57], ["N", 0.0038, 0.8343, 0.57], ["N", 0.0066, 0.3413, 0.5695], ["Ga", 0.1662, 0.6667, 0.5297], ["Ga", 0.3333, 0.9993, 0.5281], ["Ga", 0.165, 0.1657, 0.5283], ["Ga", 0.333, 0.4991, 0.5289], ["Ga", 0.5007, 0.8336, 0.529], ["Ga", 0.5012, 0.3352, 0.5285], ["Ga", 0.6664, 0.6668, 0.5287], ["Ga", 0.8339, 0.9995, 0.5287], ["Ga", 0.6665, 0.1669, 0.5284], ["Ga", 0.835, 0.5004, 0.5292], ["Ga", 0.0014, 0.8343, 0.5292], ["Ga", 0.0019, 0.3359, 0.5291], ["N", 0.0, 0.5, 0.5153], ["N", 0.1667, 0.8333, 0.5153], ["N", 0.0, 0.0, 0.5153], ["N", 0.1667, 0.3333, 0.5153], ["N", 0.3333, 0.6667, 0.5153], ["N", 0.3333, 0.1667, 0.5153], ["N", 0.5, 0.5, 0.5153], ["N", 0.6667, 0.8333, 0.5153], ["N", 0.5, 0.0, 0.5153], ["N", 0.6667, 0.3333, 0.5153], ["N", 0.8333, 0.6667, 0.5153], ["N", 0.8333, 0.1667, 0.5153], ["Ga", 0.0, 0.5, 0.4747], ["Ga", 0.1667, 0.8333, 0.4747], ["Ga", 0.0, 0.0, 0.4747], ["Ga", 0.1667, 0.3333, 0.4747], ["Ga", 0.3333, 0.6667, 0.4747], ["Ga", 0.3333, 0.1667, 0.4747], ["Ga", 0.5, 0.5, 0.4747], ["Ga", 0.6667, 0.8333, 0.4747], ["Ga", 0.5, 0.0, 0.4747], ["Ga", 0.6667, 0.3333, 0.4747], ["Ga", 0.8333, 0.6667, 0.4747], ["Ga", 0.8333, 0.1667, 0.4747], ["N", 0.1667, 0.6667, 0.4614], ["N", 0.3333, 1.0, 0.4614], ["N", 0.1667, 0.1667, 0.4614], ["N", 0.3333, 0.5, 0.4614], ["N", 0.5, 0.8333, 0.4614], ["N", 0.5, 0.3333, 0.4614], ["N", 0.6667, 0.6667, 0.4614], ["N", 0.8333, 1.0, 0.4614], ["N", 0.6667, 0.1667, 0.4614], ["N", 0.8333, 0.5, 0.4614], ["N", 0.0, 0.8333, 0.4614], ["N", 1.0, 0.3333, 0.4614], ["Ga", 0.1667, 0.6667, 0.4207], ["Ga", 0.3333, 1.0, 0.4207], ["Ga", 0.1667, 0.1667, 0.4207], ["Ga", 0.3333, 0.5, 0.4207], ["Ga", 0.5, 0.8333, 0.4207], ["Ga", 0.5, 0.3333, 0.4207], ["Ga", 0.6667, 0.6667, 0.4207], ["Ga", 0.8333, 1.0, 0.4207], ["Ga", 0.6667, 0.1667, 0.4207], ["Ga", 0.8333, 0.5, 0.4207], ["Ga", 0.0, 0.8333, 0.4207], ["Ga", 1.0, 0.3333, 0.4207], ["N", 0.0, 0.5, 0.4075], ["N", 0.1667, 0.8333, 0.4075], ["N", 0.0, 0.0, 0.4075], ["N", 0.1667, 0.3333, 0.4075], ["N", 0.3333, 0.6667, 0.4075], ["N", 0.3333, 0.1667, 0.4075], ["N", 0.5, 0.5, 0.4075], ["N", 0.6667, 0.8333, 0.4075], ["N", 0.5, 0.0, 0.4075], ["N", 0.6667, 0.3333, 0.4075], ["N", 0.8333, 0.6667, 0.4075], ["N", 0.8333, 0.1667, 0.4075], ["Ga", 0.0, 0.5, 0.3668], ["Ga", 0.1667, 0.8333, 0.3668], ["Ga", 0.0, 0.0, 0.3668], ["Ga", 0.1667, 0.3333, 0.3668], ["Ga", 0.3333, 0.6667, 0.3668], ["Ga", 0.3333, 0.1667, 0.3668], ["Ga", 0.5, 0.5, 0.3668], ["Ga", 0.6667, 0.8333, 0.3668], ["Ga", 0.5, 0.0, 0.3668], ["Ga", 0.6667, 0.3333, 0.3668], ["Ga", 0.8333, 0.6667, 0.3668], ["Ga", 0.8333, 0.1667, 0.3668], ["N", 0.1667, 0.6667, 0.3535], ["N", 0.3333, 1.0, 0.3535], ["N", 0.1667, 0.1667, 0.3535], ["N", 0.3333, 0.5, 0.3535], ["N", 0.5, 0.8333, 0.3535], ["N", 0.5, 0.3333, 0.3535], ["N", 0.6667, 0.6667, 0.3535], ["N", 0.8333, 1.0, 0.3535], ["N", 0.6667, 0.1667, 0.3535], ["N", 0.8333, 0.5, 0.3535], ["N", 0.0, 0.8333, 0.3535], ["N", 1.0, 0.3333, 0.3535], ["H", 0.3333, 1.0, 0.3324], ["H", 0.1667, 0.1667, 0.3324], ["H", 0.3333, 0.5, 0.3324], ["H", 0.5, 0.8333, 0.3324], ["H", 0.6667, 0.6667, 0.3324], ["H", 0.6667, 0.1667, 0.3324], ["H", 0.8333, 0.5, 0.3324], ["H", 0.0, 0.8333, 0.3324], ["H", 1.0, 0.3333, 0.3324], ["Ga", 0.9999, 0.5, 0.9999], ["Ga", 0.166, 0.8347, 0.0055], ["Ga", 0.9977, 0.005, 0.0019], ["Ga", 0.1663, 0.332, 0.9984], ["Ga", 0.3309, 0.6633, 0.9961], ["Ga", 0.3299, 0.1664, 0.9975], ["Ga", 0.5022, 0.4954, 0.9999], ["Ga", 0.6611, 0.8234, 0.0033], ["Ga", 0.5023, 0.9995, 0.9999], ["Ga", 0.6692, 0.3346, 0.9987], ["Ga", 0.8304, 0.6638, 0.0033], ["Ga", 0.8283, 0.1637, 0.9992], ["N", 0.1677, 0.6671, 0.0125], ["N", 0.3347, 0.0003, 0.0128], ["N", 0.1678, 0.1697, 0.0139], ["N", 0.3323, 0.5003, 0.0122], ["N", 0.4931, 0.8283, 0.0129], ["N", 0.4993, 0.3241, 0.0131], ["N", 0.6645, 0.6588, 0.0162], ["N", 0.8269, 0.9971, 0.0137], ["N", 0.6666, 0.1675, 0.0132], ["N", 0.8352, 0.4978, 0.0148], ["N", 0.9996, 0.8364, 0.0137], ["N", 0.9977, 0.331, 0.0119], ["Ga", 0.1676, 0.6653, 0.0539], ["Ga", 0.3355, 0.0024, 0.0539], ["Ga", 0.1684, 0.1685, 0.0538], ["Ga", 0.3335, 0.5004, 0.0528], ["Ga", 0.4976, 0.832, 0.0534], ["Ga", 0.5003, 0.3318, 0.0532], ["Ga", 0.6655, 0.6646, 0.0553], ["Ga", 0.8323, 0.0002, 0.0542], ["Ga", 0.6672, 0.1677, 0.0535], ["Ga", 0.833, 0.4984, 0.0543], ["Ga", 0.9991, 0.8338, 0.0548], ["Ga", 1.0, 0.3326, 0.0531], ["N", 0.0, 0.5, 0.0672], ["N", 0.1667, 0.8333, 0.0672], ["N", 0.0, 0.0, 0.0672], ["N", 0.1667, 0.3333, 0.0672], ["N", 0.3333, 0.6667, 0.0672], ["N", 0.3333, 0.1667, 0.0672], ["N", 0.5, 0.5, 0.0672], ["N", 0.6667, 0.8333, 0.0672], ["N", 0.5, 0.0, 0.0672], ["N", 0.6667, 0.3333, 0.0672], ["N", 0.8333, 0.6667, 0.0672], ["N", 0.8333, 0.1667, 0.0672], ["Ga", 0.0, 0.5, 0.1078], ["Ga", 0.1667, 0.8333, 0.1078], ["Ga", 0.0, 0.0, 0.1078], ["Ga", 0.1667, 0.3333, 0.1078], ["Ga", 0.3333, 0.6667, 0.1078], ["Ga", 0.3333, 0.1667, 0.1078], ["Ga", 0.5, 0.5, 0.1078], ["Ga", 0.6667, 0.8333, 0.1078], ["Ga", 0.5, 0.0, 0.1078], ["Ga", 0.6667, 0.3333, 0.1078], ["Ga", 0.8333, 0.6667, 0.1078], ["Ga", 0.8333, 0.1667, 0.1078], ["N", 0.1667, 0.6667, 0.1211], ["N", 0.3333, 1.0, 0.1211], ["N", 0.1667, 0.1667, 0.1211], ["N", 0.3333, 0.5, 0.1211], ["N", 0.5, 0.8333, 0.1211], ["N", 0.5, 0.3333, 0.1211], ["N", 0.6667, 0.6667, 0.1211], ["N", 0.8333, 1.0, 0.1211], ["N", 0.6667, 0.1667, 0.1211], ["N", 0.8333, 0.5, 0.1211], ["N", 0.0, 0.8333, 0.1211], ["N", 1.0, 0.3333, 0.1211], ["Ga", 0.1667, 0.6667, 0.1618], ["Ga", 0.3333, 1.0, 0.1618], ["Ga", 0.1667, 0.1667, 0.1618], ["Ga", 0.3333, 0.5, 0.1618], ["Ga", 0.5, 0.8333, 0.1618], ["Ga", 0.5, 0.3333, 0.1618], ["Ga", 0.6667, 0.6667, 0.1618], ["Ga", 0.8333, 1.0, 0.1618], ["Ga", 0.6667, 0.1667, 0.1618], ["Ga", 0.8333, 0.5, 0.1618], ["Ga", 0.0, 0.8333, 0.1618], ["Ga", 1.0, 0.3333, 0.1618], ["N", 0.0, 0.5, 0.175], ["N", 0.1667, 0.8333, 0.175], ["N", 0.0, 0.0, 0.175], ["N", 0.1667, 0.3333, 0.175], ["N", 0.3333, 0.6667, 0.175], ["N", 0.3333, 0.1667, 0.175], ["N", 0.5, 0.5, 0.175], ["N", 0.6667, 0.8333, 0.175], ["N", 0.5, 0.0, 0.175], ["N", 0.6667, 0.3333, 0.175], ["N", 0.8333, 0.6667, 0.175], ["N", 0.8333, 0.1667, 0.175], ["Ga", 0.0, 0.5, 0.2157], ["Ga", 0.1667, 0.8333, 0.2157], ["Ga", 0.0, 0.0, 0.2157], ["Ga", 0.1667, 0.3333, 0.2157], ["Ga", 0.3333, 0.6667, 0.2157], ["Ga", 0.3333, 0.1667, 0.2157], ["Ga", 0.5, 0.5, 0.2157], ["Ga", 0.6667, 0.8333, 0.2157], ["Ga", 0.5, 0.0, 0.2157], ["Ga", 0.6667, 0.3333, 0.2157], ["Ga", 0.8333, 0.6667, 0.2157], ["Ga", 0.8333, 0.1667, 0.2157], ["N", 0.1667, 0.6667, 0.229], ["N", 0.3333, 1.0, 0.229], ["N", 0.1667, 0.1667, 0.229], ["N", 0.3333, 0.5, 0.229], ["N", 0.5, 0.8333, 0.229], ["N", 0.5, 0.3333, 0.229], ["N", 0.6667, 0.6667, 0.229], ["N", 0.8333, 1.0, 0.229], ["N", 0.6667, 0.1667, 0.229], ["N", 0.8333, 0.5, 0.229], ["N", 0.0, 0.8333, 0.229], ["N", 1.0, 0.3333, 0.229], ["H", 0.3333, 1.0, 0.2501], ["H", 0.1667, 0.1667, 0.2501], ["H", 0.3333, 0.5, 0.2501], ["H", 0.5, 0.8333, 0.2501], ["H", 0.6667, 0.6667, 0.2501], ["H", 0.6667, 0.1667, 0.2501], ["H", 0.8333, 0.5, 0.2501], ["H", 0.0, 0.8333, 0.2501], ["H", 1.0, 0.3333, 0.2501], ["O", 0.0913, 0.086, 0.8453], ["O", 1.0, 0.3792, 0.9128], ["O", 0.4955, 0.6903, 0.6656], ["In", 0.9826, 0.9975, 0.8804], ["In", 0.5043, 0.8606, 0.7409], ["O", 0.0737, 0.86, 0.9421], ["O", 0.1628, 0.5885, 0.7863], ["O", 0.5765, 0.9748, 0.7032], ["O", 0.8836, 0.5906, 0.9207], ["O", 0.1493, 0.8136, 0.8401], ["Si", 0.1227, 0.0277, 0.9461], ["In", 0.3158, 0.2745, 0.6502], ["O", 0.1453, 0.6368, 0.6741], ["O", 0.1355, 0.1723, 0.6744], ["Si", 0.3214, 0.7044, 0.7977], ["In", 0.4574, 0.0715, 0.6988], ["Si", 0.2717, 0.2356, 0.7767], ["O", 0.6274, 0.7745, 0.7187], ["Si", 0.8049, 0.321, 0.7553], ["O", 0.9975, 0.531, 0.9615], ["O", 0.6999, 0.2466, 0.8566], ["O", 0.0141, 0.5295, 0.6243], ["O", 0.622, 0.7483, 0.9689], ["O", 0.9666, 0.9659, 0.6225], ["Si", 0.0291, 0.1426, 0.8212], ["Si", 0.5912, 0.118, 0.8378], ["In", 0.167, 0.927, 0.7421], ["O", 0.4232, 0.0317, 0.8464], ["O", 0.7958, 0.0725, 0.6663], ["O", 0.5001, 0.2495, 0.7226], ["Si", 0.0035, 0.5158, 0.6576], ["Si", 0.7409, 0.5108, 0.7922], ["Si", 0.1956, 0.7328, 0.7019], ["O", 0.1644, 0.2824, 0.6195], ["Si", 0.4135, 0.5843, 0.6397], ["In", 0.6685, 0.9806, 0.8861], ["O", 0.5558, 0.6565, 0.9192], ["Si", 0.8464, 0.5176, 0.9523], ["O", 0.3459, 0.1635, 0.6168], ["O", 0.7603, 0.8633, 0.8705], ["O", 0.3916, 0.401, 0.7125], ["In", 0.5178, 0.1665, 0.7661], ["O", 0.2692, 0.0999, 0.9622], ["O", 0.4946, 0.0281, 0.6209], ["Si", 0.8276, 0.8241, 0.6335], ["O", 0.9327, 0.3457, 0.7754], ["O", 0.1727, 0.4297, 0.7201], ["Si", 0.3485, 0.0277, 0.6313], ["O", 0.352, 0.6536, 0.6194], ["O", 0.5302, 0.0148, 0.9626], ["O", 0.3126, 0.5183, 0.9015], ["O", 0.2006, 0.1426, 0.7478], ["O", 0.43, 0.6881, 0.7764], ["O", 0.7112, 0.3853, 0.7693], ["O", 0.897, 0.9971, 0.8078], ["In", 0.0907, 0.5078, 0.7465], ["O", 0.8927, 0.1203, 0.8925], ["O", 0.808, 0.7924, 0.6667], ["O", 0.6346, 0.9955, 0.8441], ["In", 0.9962, 0.1959, 0.647], ["In", 0.3148, 0.7997, 0.86], ["O", 0.4752, 0.4336, 0.9647], ["Si", 0.4657, 0.6396, 0.8905], ["O", 0.6854, 0.9254, 0.7652], ["In", 0.8208, 0.9212, 0.7363], ["O", 0.2312, 0.8925, 0.7002], ["O", 0.2169, 0.8836, 0.6209], ["O", 0.6703, 0.9256, 0.9302], ["In", 0.6915, 0.1759, 0.6413], ["O", 0.8326, 0.6444, 0.9661], ["In", 0.3643, 0.5618, 0.6994], ["O", 0.0685, 0.6719, 0.7256], ["O", 0.4681, 0.7869, 0.8852], ["O", 0.1018, 0.8959, 0.7842], ["O", 0.32, 0.7133, 0.7165], ["O", 0.3642, 0.0841, 0.6623], ["O", 0.3652, 0.8659, 0.7941], ["O", 0.8264, 0.7066, 0.8429], ["In", 0.9129, 0.8032, 0.8035], ["O", 0.9566, 0.8486, 0.7277], ["O", 0.6917, 0.8301, 0.6215], ["O", 0.6028, 0.4593, 0.8105], ["In", 0.3557, 0.482, 0.9427], ["Si", 0.6914, 0.7276, 0.85], ["In", 0.6647, 0.8693, 0.679], ["In", 0.894, 0.2994, 0.8743], ["O", 0.658, 0.1284, 0.9125], ["O", 0.1474, 0.2167, 0.7974], ["O", 0.6142, 0.1327, 0.804], ["O", 0.3888, 0.9831, 0.7439], ["O", 0.6769, 0.3402, 0.6204], ["O", 0.9792, 0.8126, 0.8915], ["Si", 0.6715, 0.7834, 0.938], ["In", 0.988, 0.6709, 0.8642], ["O", 0.8114, 0.15, 0.9598], ["O", 0.8842, 0.397, 0.7267], ["O", 0.3007, 0.4578, 0.6595], ["O", 0.5238, 0.3842, 0.671], ["O", 0.7213, 0.3668, 0.9614], ["Si", 0.6602, 0.065, 0.9422], ["In", 0.6873, 0.9611, 0.8054], ["O", 0.3726, 0.3971, 0.7712], ["O", 0.999, 0.0322, 0.9645], ["O", 0.1669, 0.7093, 0.8925], ["O", 0.8821, 0.5547, 0.6691], ["In", 0.5275, 0.5768, 0.7897], ["In", 0.8762, 0.6631, 0.7055], ["In", 0.6963, 0.4981, 0.6457], ["O", 0.9262, 0.1257, 0.7218], ["O", 0.3574, 0.1618, 0.7904], ["In", 0.8049, 0.2023, 0.7018], ["O", 0.6898, 0.1654, 0.7469], ["O", 0.9877, 0.4909, 0.8546], ["O", 0.9627, 0.3585, 0.6675], ["In", 0.9928, 0.2066, 0.9327], ["O", 0.3003, 0.6321, 0.9576], ["O", 0.9779, 0.2514, 0.832], ["In", 0.2708, 0.9699, 0.8126], ["Si", 0.9341, 0.7598, 0.9235], ["Si", 0.5314, 0.3916, 0.706], ["O", 0.8937, 0.5636, 0.8053], ["O", 0.8212, 0.6798, 0.6204], ["In", 0.1482, 0.2343, 0.715], ["O", 0.8216, 0.8104, 0.9287], ["O", 0.6764, 0.5257, 0.7144], ["O", 0.1575, 0.333, 0.9598], ["O", 0.7546, 0.6544, 0.7769], ["O", 0.5503, 0.608, 0.8663], ["In", 0.1493, 0.5796, 0.9241], ["O", 0.3239, 0.6662, 0.8301], ["O", 0.6399, 0.7525, 0.8198], ["In", 0.9989, 0.4472, 0.8136], ["O", 0.8479, 0.1875, 0.6173], ["O", 0.6576, 0.2279, 0.6796], ["O", 0.1081, 0.0989, 0.9174], ["O", 0.4994, 0.5157, 0.6227]]}, "structure_after_r2scan": {"lattice_angstrom": [[9.567, 5.524, 0.0], [-9.567, 5.524, 0.0], [0.0, 0.0, 48.167]], "sites_fractional": [["Ga", 0.0027, 0.5029, 0.5859], ["Ga", 0.1716, 0.8371, 0.5835], ["Ga", 0.9994, 0.9986, 0.5841], ["Ga", 0.1644, 0.3267, 0.5833], ["Ga", 0.3339, 0.6651, 0.5825], ["Ga", 0.3332, 0.1688, 0.5787], ["Ga", 0.4999, 0.5036, 0.5826], ["Ga", 0.6692, 0.8358, 0.5835], ["Ga", 0.5004, 0.0023, 0.5816], ["Ga", 0.668, 0.3351, 0.5821], ["Ga", 0.8337, 0.6667, 0.5813], ["Ga", 0.8362, 0.1692, 0.5801], ["N", 0.1682, 0.6684, 0.5705], ["N", 0.3359, 0.0015, 0.5677], ["N", 0.1625, 0.1609, 0.5681], ["N", 0.3311, 0.4958, 0.5693], ["N", 0.5025, 0.8355, 0.5701], ["N", 0.5028, 0.339, 0.569], ["N", 0.6663, 0.6679, 0.569], ["N", 0.8352, 1.0, 0.5689], ["N", 0.6665, 0.1682, 0.5687], ["N", 0.8371, 0.5016, 0.5698], ["N", 0.0026, 0.8335, 0.57], ["N", 0.0047, 0.3398, 0.5696], ["Ga", 0.1663, 0.6666, 0.5296], ["Ga", 0.3334, 0.9994, 0.528], ["Ga", 0.1648, 0.1656, 0.5283], ["Ga", 0.3327, 0.4988, 0.5289], ["Ga", 0.5008, 0.8337, 0.5291], ["Ga", 0.5011, 0.3351, 0.5285], ["Ga", 0.6663, 0.6669, 0.5287], ["Ga", 0.8338, 0.9994, 0.5288], ["Ga", 0.6662, 0.1668, 0.5284], ["Ga", 0.8348, 0.5004, 0.5291], ["Ga", 0.0011, 0.8342, 0.5292], ["Ga", 0.0018, 0.3357, 0.5291], ["N", 0.0, 0.5, 0.5153], ["N", 0.1667, 0.8333, 0.5153], ["N", 0.0, 0.0, 0.5153], ["N", 0.1667, 0.3333, 0.5153], ["N", 0.3333, 0.6667, 0.5153], ["N", 0.3333, 0.1667, 0.5153], ["N", 0.5, 0.5, 0.5153], ["N", 0.6667, 0.8333, 0.5153], ["N", 0.5, 0.0, 0.5153], ["N", 0.6667, 0.3333, 0.5153], ["N", 0.8333, 0.6667, 0.5153], ["N", 0.8333, 0.1667, 0.5153], ["Ga", 0.0, 0.5, 0.4747], ["Ga", 0.1667, 0.8333, 0.4747], ["Ga", 0.0, 0.0, 0.4747], ["Ga", 0.1667, 0.3333, 0.4747], ["Ga", 0.3333, 0.6667, 0.4747], ["Ga", 0.3333, 0.1667, 0.4747], ["Ga", 0.5, 0.5, 0.4747], ["Ga", 0.6667, 0.8333, 0.4747], ["Ga", 0.5, 0.0, 0.4747], ["Ga", 0.6667, 0.3333, 0.4747], ["Ga", 0.8333, 0.6667, 0.4747], ["Ga", 0.8333, 0.1667, 0.4747], ["N", 0.1667, 0.6667, 0.4614], ["N", 0.3333, 1.0, 0.4614], ["N", 0.1667, 0.1667, 0.4614], ["N", 0.3333, 0.5, 0.4614], ["N", 0.5, 0.8333, 0.4614], ["N", 0.5, 0.3333, 0.4614], ["N", 0.6667, 0.6667, 0.4614], ["N", 0.8333, 1.0, 0.4614], ["N", 0.6667, 0.1667, 0.4614], ["N", 0.8333, 0.5, 0.4614], ["N", 0.0, 0.8333, 0.4614], ["N", 1.0, 0.3333, 0.4614], ["Ga", 0.1667, 0.6667, 0.4207], ["Ga", 0.3333, 1.0, 0.4207], ["Ga", 0.1667, 0.1667, 0.4207], ["Ga", 0.3333, 0.5, 0.4207], ["Ga", 0.5, 0.8333, 0.4207], ["Ga", 0.5, 0.3333, 0.4207], ["Ga", 0.6667, 0.6667, 0.4207], ["Ga", 0.8333, 1.0, 0.4207], ["Ga", 0.6667, 0.1667, 0.4207], ["Ga", 0.8333, 0.5, 0.4207], ["Ga", 0.0, 0.8333, 0.4207], ["Ga", 1.0, 0.3333, 0.4207], ["N", 0.0, 0.5, 0.4075], ["N", 0.1667, 0.8333, 0.4075], ["N", 0.0, 0.0, 0.4075], ["N", 0.1667, 0.3333, 0.4075], ["N", 0.3333, 0.6667, 0.4075], ["N", 0.3333, 0.1667, 0.4075], ["N", 0.5, 0.5, 0.4075], ["N", 0.6667, 0.8333, 0.4075], ["N", 0.5, 0.0, 0.4075], ["N", 0.6667, 0.3333, 0.4075], ["N", 0.8333, 0.6667, 0.4075], ["N", 0.8333, 0.1667, 0.4075], ["Ga", 0.0, 0.5, 0.3668], ["Ga", 0.1667, 0.8333, 0.3668], ["Ga", 0.0, 0.0, 0.3668], ["Ga", 0.1667, 0.3333, 0.3668], ["Ga", 0.3333, 0.6667, 0.3668], ["Ga", 0.3333, 0.1667, 0.3668], ["Ga", 0.5, 0.5, 0.3668], ["Ga", 0.6667, 0.8333, 0.3668], ["Ga", 0.5, 0.0, 0.3668], ["Ga", 0.6667, 0.3333, 0.3668], ["Ga", 0.8333, 0.6667, 0.3668], ["Ga", 0.8333, 0.1667, 0.3668], ["N", 0.1667, 0.6667, 0.3535], ["N", 0.3333, 1.0, 0.3535], ["N", 0.1667, 0.1667, 0.3535], ["N", 0.3333, 0.5, 0.3535], ["N", 0.5, 0.8333, 0.3535], ["N", 0.5, 0.3333, 0.3535], ["N", 0.6667, 0.6667, 0.3535], ["N", 0.8333, 1.0, 0.3535], ["N", 0.6667, 0.1667, 0.3535], ["N", 0.8333, 0.5, 0.3535], ["N", 0.0, 0.8333, 0.3535], ["N", 1.0, 0.3333, 0.3535], ["H", 0.3333, 1.0, 0.3324], ["H", 0.1667, 0.1667, 0.3324], ["H", 0.3333, 0.5, 0.3324], ["H", 0.5, 0.8333, 0.3324], ["H", 0.6667, 0.6667, 0.3324], ["H", 0.6667, 0.1667, 0.3324], ["H", 0.8333, 0.5, 0.3324], ["H", 0.0, 0.8333, 0.3324], ["H", 1.0, 0.3333, 0.3324], ["Ga", 1.0, 0.5007, 0.9997], ["Ga", 0.1659, 0.8355, 0.005], ["Ga", 0.9977, 0.0062, 0.0018], ["Ga", 0.1655, 0.3326, 0.9982], ["Ga", 0.3311, 0.6651, 0.9962], ["Ga", 0.3287, 0.166, 0.9976], ["Ga", 0.5015, 0.4957, 0.9998], ["Ga", 0.6607, 0.8248, 0.0035], ["Ga", 0.5027, 0.0012, 0.9997], ["Ga", 0.6685, 0.3355, 0.9987], ["Ga", 0.8315, 0.666, 0.0026], ["Ga", 0.8282, 0.1646, 0.999], ["N", 0.1671, 0.6678, 0.0124], ["N", 0.3347, 0.001, 0.0126], ["N", 0.1675, 0.1705, 0.0138], ["N", 0.3321, 0.501, 0.012], ["N", 0.4932, 0.8303, 0.013], ["N", 0.4985, 0.3249, 0.0129], ["N", 0.6653, 0.6599, 0.0157], ["N", 0.8271, 0.9984, 0.0136], ["N", 0.6673, 0.1691, 0.0131], ["N", 0.8352, 0.4998, 0.0144], ["N", 0.9998, 0.8376, 0.0135], ["N", 0.9974, 0.3317, 0.0118], ["Ga", 0.1674, 0.6655, 0.0539], ["Ga", 0.3354, 0.0024, 0.0538], ["Ga", 0.1683, 0.1687, 0.0538], ["Ga", 0.3332, 0.5003, 0.0528], ["Ga", 0.4975, 0.8324, 0.0535], ["Ga", 0.5001, 0.3319, 0.0532], ["Ga", 0.6657, 0.6646, 0.0551], ["Ga", 0.8323, 0.0005, 0.0542], ["Ga", 0.6672, 0.1679, 0.0535], ["Ga", 0.833, 0.4989, 0.0542], ["Ga", 0.9991, 0.8339, 0.0547], ["Ga", 0.9999, 0.3326, 0.0531], ["N", 0.0, 0.5, 0.0672], ["N", 0.1667, 0.8333, 0.0672], ["N", 0.0, 0.0, 0.0672], ["N", 0.1667, 0.3333, 0.0672], ["N", 0.3333, 0.6667, 0.0672], ["N", 0.3333, 0.1667, 0.0672], ["N", 0.5, 0.5, 0.0672], ["N", 0.6667, 0.8333, 0.0672], ["N", 0.5, 0.0, 0.0672], ["N", 0.6667, 0.3333, 0.0672], ["N", 0.8333, 0.6667, 0.0672], ["N", 0.8333, 0.1667, 0.0672], ["Ga", 0.0, 0.5, 0.1078], ["Ga", 0.1667, 0.8333, 0.1078], ["Ga", 0.0, 0.0, 0.1078], ["Ga", 0.1667, 0.3333, 0.1078], ["Ga", 0.3333, 0.6667, 0.1078], ["Ga", 0.3333, 0.1667, 0.1078], ["Ga", 0.5, 0.5, 0.1078], ["Ga", 0.6667, 0.8333, 0.1078], ["Ga", 0.5, 0.0, 0.1078], ["Ga", 0.6667, 0.3333, 0.1078], ["Ga", 0.8333, 0.6667, 0.1078], ["Ga", 0.8333, 0.1667, 0.1078], ["N", 0.1667, 0.6667, 0.1211], ["N", 0.3333, 1.0, 0.1211], ["N", 0.1667, 0.1667, 0.1211], ["N", 0.3333, 0.5, 0.1211], ["N", 0.5, 0.8333, 0.1211], ["N", 0.5, 0.3333, 0.1211], ["N", 0.6667, 0.6667, 0.1211], ["N", 0.8333, 1.0, 0.1211], ["N", 0.6667, 0.1667, 0.1211], ["N", 0.8333, 0.5, 0.1211], ["N", 0.0, 0.8333, 0.1211], ["N", 1.0, 0.3333, 0.1211], ["Ga", 0.1667, 0.6667, 0.1618], ["Ga", 0.3333, 1.0, 0.1618], ["Ga", 0.1667, 0.1667, 0.1618], ["Ga", 0.3333, 0.5, 0.1618], ["Ga", 0.5, 0.8333, 0.1618], ["Ga", 0.5, 0.3333, 0.1618], ["Ga", 0.6667, 0.6667, 0.1618], ["Ga", 0.8333, 1.0, 0.1618], ["Ga", 0.6667, 0.1667, 0.1618], ["Ga", 0.8333, 0.5, 0.1618], ["Ga", 0.0, 0.8333, 0.1618], ["Ga", 1.0, 0.3333, 0.1618], ["N", 0.0, 0.5, 0.175], ["N", 0.1667, 0.8333, 0.175], ["N", 0.0, 0.0, 0.175], ["N", 0.1667, 0.3333, 0.175], ["N", 0.3333, 0.6667, 0.175], ["N", 0.3333, 0.1667, 0.175], ["N", 0.5, 0.5, 0.175], ["N", 0.6667, 0.8333, 0.175], ["N", 0.5, 0.0, 0.175], ["N", 0.6667, 0.3333, 0.175], ["N", 0.8333, 0.6667, 0.175], ["N", 0.8333, 0.1667, 0.175], ["Ga", 0.0, 0.5, 0.2157], ["Ga", 0.1667, 0.8333, 0.2157], ["Ga", 0.0, 0.0, 0.2157], ["Ga", 0.1667, 0.3333, 0.2157], ["Ga", 0.3333, 0.6667, 0.2157], ["Ga", 0.3333, 0.1667, 0.2157], ["Ga", 0.5, 0.5, 0.2157], ["Ga", 0.6667, 0.8333, 0.2157], ["Ga", 0.5, 0.0, 0.2157], ["Ga", 0.6667, 0.3333, 0.2157], ["Ga", 0.8333, 0.6667, 0.2157], ["Ga", 0.8333, 0.1667, 0.2157], ["N", 0.1667, 0.6667, 0.229], ["N", 0.3333, 1.0, 0.229], ["N", 0.1667, 0.1667, 0.229], ["N", 0.3333, 0.5, 0.229], ["N", 0.5, 0.8333, 0.229], ["N", 0.5, 0.3333, 0.229], ["N", 0.6667, 0.6667, 0.229], ["N", 0.8333, 1.0, 0.229], ["N", 0.6667, 0.1667, 0.229], ["N", 0.8333, 0.5, 0.229], ["N", 0.0, 0.8333, 0.229], ["N", 1.0, 0.3333, 0.229], ["H", 0.3333, 1.0, 0.2501], ["H", 0.1667, 0.1667, 0.2501], ["H", 0.3333, 0.5, 0.2501], ["H", 0.5, 0.8333, 0.2501], ["H", 0.6667, 0.6667, 0.2501], ["H", 0.6667, 0.1667, 0.2501], ["H", 0.8333, 0.5, 0.2501], ["H", 0.0, 0.8333, 0.2501], ["H", 1.0, 0.3333, 0.2501], ["O", 0.0894, 0.0878, 0.8459], ["O", 0.9968, 0.3776, 0.912], ["O", 0.4907, 0.6812, 0.6665], ["In", 0.9765, 0.9931, 0.8805], ["In", 0.495, 0.8538, 0.741], ["O", 0.0723, 0.8624, 0.9428], ["O", 0.1483, 0.5797, 0.7858], ["O", 0.5625, 0.9633, 0.7029], ["O", 0.8801, 0.5894, 0.9203], ["O", 0.122, 0.8058, 0.8396], ["Si", 0.1225, 0.0307, 0.946], ["In", 0.3027, 0.2637, 0.6505], ["O", 0.133, 0.6253, 0.6744], ["O", 0.1224, 0.1664, 0.6746], ["Si", 0.3035, 0.6996, 0.798], ["In", 0.4452, 0.0629, 0.6987], ["Si", 0.2552, 0.2297, 0.7766], ["O", 0.6234, 0.771, 0.72], ["Si", 0.7898, 0.3131, 0.7546], ["O", 0.9954, 0.5275, 0.9611], ["O", 0.6863, 0.2284, 0.8573], ["O", 0.0093, 0.5268, 0.6237], ["O", 0.6175, 0.7534, 0.969], ["O", 0.962, 0.9616, 0.6226], ["Si", 0.0171, 0.134, 0.8218], ["Si", 0.5742, 0.1083, 0.8371], ["In", 0.1557, 0.916, 0.7423], ["O", 0.4063, 0.0234, 0.8468], ["O", 0.7874, 0.0634, 0.667], ["O", 0.4845, 0.2407, 0.7224], ["Si", 0.9914, 0.5089, 0.6569], ["Si", 0.7237, 0.5046, 0.79], ["Si", 0.183, 0.7227, 0.702], ["O", 0.1539, 0.2715, 0.6194], ["Si", 0.4115, 0.5809, 0.6396], ["In", 0.6609, 0.9809, 0.8849], ["O", 0.5496, 0.6605, 0.9193], ["Si", 0.846, 0.5161, 0.9518], ["O", 0.3405, 0.1601, 0.6167], ["O", 0.751, 0.8592, 0.87], ["O", 0.3806, 0.3955, 0.7125], ["In", 0.5016, 0.1593, 0.7661], ["O", 0.2695, 0.1055, 0.9619], ["O", 0.49, 0.0275, 0.6209], ["Si", 0.8238, 0.8191, 0.6335], ["O", 0.9155, 0.339, 0.7756], ["O", 0.1548, 0.4171, 0.7195], ["Si", 0.3425, 0.0237, 0.6311], ["O", 0.3547, 0.6545, 0.6194], ["O", 0.5294, 0.019, 0.9623], ["O", 0.3052, 0.5196, 0.9024], ["O", 0.1894, 0.1355, 0.7477], ["O", 0.4194, 0.6904, 0.7776], ["O", 0.6976, 0.3818, 0.7672], ["O", 0.8879, 0.9814, 0.8103], ["In", 0.0756, 0.4985, 0.7459], ["O", 0.8864, 0.1157, 0.8922], ["O", 0.8029, 0.7845, 0.6668], ["O", 0.6117, 0.9803, 0.8427], ["In", 0.9847, 0.1883, 0.6468], ["In", 0.3022, 0.7977, 0.8591], ["O", 0.4824, 0.4424, 0.9641], ["Si", 0.4572, 0.6404, 0.8908], ["O", 0.6757, 0.9251, 0.7662], ["In", 0.8125, 0.9089, 0.7395], ["O", 0.2202, 0.8828, 0.6999], ["O", 0.2124, 0.8796, 0.6204], ["O", 0.6645, 0.9278, 0.9295], ["In", 0.6868, 0.176, 0.6417], ["O", 0.8404, 0.6501, 0.965], ["In", 0.3443, 0.5484, 0.6984], ["O", 0.0555, 0.6634, 0.7256], ["O", 0.4592, 0.7861, 0.8845], ["O", 0.0888, 0.8918, 0.784], ["O", 0.3075, 0.7027, 0.7167], ["O", 0.351, 0.0756, 0.6623], ["O", 0.3389, 0.8582, 0.7954], ["O", 0.8098, 0.689, 0.845], ["In", 0.9113, 0.78, 0.806], ["O", 0.9491, 0.8438, 0.727], ["O", 0.6882, 0.8261, 0.6217], ["O", 0.5847, 0.4471, 0.8082], ["In", 0.3552, 0.4847, 0.9433], ["Si", 0.6797, 0.7172, 0.8511], ["In", 0.659, 0.8611, 0.6802], ["In", 0.8854, 0.2933, 0.8741], ["O", 0.6593, 0.1332, 0.9122], ["O", 0.1273, 0.2061, 0.7967], ["O", 0.5934, 0.1326, 0.8041], ["O", 0.376, 0.9737, 0.7441], ["O", 0.6735, 0.3394, 0.6203], ["O", 0.9727, 0.8115, 0.8932], ["Si", 0.6657, 0.7868, 0.938], ["In", 0.9759, 0.6635, 0.8671], ["O", 0.8103, 0.1512, 0.9596], ["O", 0.8723, 0.3841, 0.7261], ["O", 0.293, 0.4517, 0.6582], ["O", 0.5095, 0.3731, 0.6707], ["O", 0.7177, 0.3688, 0.9613], ["Si", 0.6592, 0.0687, 0.9419], ["In", 0.6814, 0.9427, 0.8068], ["O", 0.3509, 0.3931, 0.7714], ["O", 0.9986, 0.035, 0.9644], ["O", 0.1598, 0.7041, 0.892], ["O", 0.8717, 0.5504, 0.668], ["In", 0.5095, 0.5694, 0.7901], ["In", 0.864, 0.6637, 0.7031], ["In", 0.6818, 0.4931, 0.6454], ["O", 0.9098, 0.1111, 0.7231], ["O", 0.3423, 0.159, 0.7906], ["In", 0.7875, 0.1857, 0.7026], ["O", 0.6735, 0.1575, 0.7465], ["O", 0.9657, 0.4824, 0.854], ["O", 0.9454, 0.3493, 0.666], ["In", 0.9913, 0.2066, 0.9321], ["O", 0.2995, 0.6348, 0.9577], ["O", 0.9626, 0.2416, 0.8321], ["In", 0.2529, 0.9703, 0.8136], ["Si", 0.9279, 0.7588, 0.9256], ["Si", 0.5187, 0.3839, 0.7056], ["O", 0.8773, 0.5579, 0.8035], ["O", 0.8159, 0.6756, 0.6201], ["In", 0.1288, 0.2208, 0.7155], ["O", 0.8156, 0.8111, 0.9294], ["O", 0.6669, 0.5175, 0.7129], ["O", 0.1565, 0.3344, 0.9596], ["O", 0.7414, 0.6535, 0.777], ["O", 0.5384, 0.6006, 0.8676], ["In", 0.1482, 0.577, 0.9238], ["O", 0.3029, 0.6569, 0.8303], ["O", 0.623, 0.7364, 0.821], ["In", 0.9833, 0.4413, 0.8133], ["O", 0.8365, 0.1763, 0.6172], ["O", 0.6446, 0.2177, 0.6801], ["O", 0.1058, 0.0996, 0.9171], ["O", 0.4988, 0.5139, 0.6226]]}, "definitions": "The barrier for holes is the channel's valence edge less the insulator's, and that for electrons is the insulator's conduction edge less the channel's. By our own rule, the glass's valence edge passes over one filled level for every 20 anions, which in oxides usually puts it 0.2 to 0.7 eV under the highest, and with nitrogen can put it further. Its conduction edge passes over up to as many empty levels that are spread over fewer than ten atoms.", "run_times": ["r²SCAN and HSE06 on the channel's crystal (4 atoms): 11 s on 16 vCPUs (Intel Xeon).", "melt, quench and vibrations of the glass with PET-MAD, 6 runs (116 atoms): 1,939 to 2,180 s each on 4 vCPUs (AMD EPYC).", "r²SCAN relaxation of the glass in the DFT code, 6 runs (116 atoms): 152 to 757 s each on 16 vCPUs (AMD EPYC, Intel Xeon).", "levels of the glass in the DFT code, once with HSE06 and twice with dielectric-dependent PBE0, 6 runs (116 atoms): 244 to 493 s each on 16 vCPUs (AMD EPYC, Intel Xeon).", "melt and quench of the insulator on the channel with PET-MAD, 10 runs (304 atoms): 893 to 2,188 s each on 16 vCPUs (AMD EPYC, Intel Xeon).", "r²SCAN relaxation of the stack in the DFT code, 10 runs (394 atoms): 337 to 1,380 s each on 16 vCPUs (AMD EPYC, Intel Xeon)."]}